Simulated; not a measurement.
{"material": "amorphous La₄₇Al₂₈Hf₂₅ oxynitride with 44% N", "nominal_atomic_percent": {"Al": 12.01, "Hf": 10.72, "La": 20.15, "N": 25.13, "O": 31.99}, "how_its_cells_were_made": "The learned potential PET-MAD-S 1.6 cooled 6 melts of about 98 atoms (starting temperature 4200 to 4500 K) at 92 to 99 K/ps, with its pressure corrected to DFT's, to 45% of their starting temperature, and then to 300 K in a few ps. VASP, in r²SCAN+rVV10 without spin, then relaxed each glass's atoms and volume at 0 K. Springs kept the hot anions from pairing. So fast a quench leaves more disorder than a real glass has, and the composition may really crystallise or unmix.", "cell": "Number 2 of 6. One cell's values scatter about the glass's.", "atoms_in_the_cell": {"Al": 12, "Hf": 10, "La": 21, "N": 25, "O": 32}, "structure": {"method": "A learned potential's quench, last relaxed in r²SCAN+rVV10 by our DFT code.", "cubic_cell_side_angstrom": 11.467, "positions_angstrom": {"Al": [[7.97, 2.85, 0.99], [1.98, 9.68, 10.88], [11.02, 4.21, 7.41], [1.37, 1.01, 0.53], [10.8, 7.89, 10.18], [2.81, 7.23, 1.36], [6.44, 10.41, 6.15], [7.96, 11.08, 1.2], [8.15, 3.78, 6.88], [4.43, 1.6, 6.28], [3.44, 0.75, 9.78], [8.66, 5.79, 4.22]], "Hf": [[6.42, 6.21, 1.52], [0.55, 9.59, 1.9], [1.76, 3.93, 1.57], [1.07, 6.52, 3.59], [6.24, 0.11, 3.45], [10.11, 10.69, 10.92], [10.58, 0.88, 2.38], [4.87, 3.74, 8.12], [0.51, 9.77, 5.08], [8.02, 2.61, 3.71]], "La": [[10.11, 5.49, 1.35], [7.77, 5.02, 9.77], [11.0, 3.49, 4.38], [1.54, 1.73, 7.41], [0.25, 9.95, 8.19], [3.91, 8.57, 4.22], [2.56, 0.78, 3.39], [9.43, 0.44, 6.29], [3.98, 9.98, 7.66], [6.92, 1.21, 9.31], [4.46, 6.53, 10.23], [1.28, 5.41, 10.24], [6.09, 6.78, 6.81], [3.82, 4.17, 4.38], [9.78, 7.12, 7.15], [10.61, 2.52, 10.05], [7.25, 8.86, 9.65], [2.11, 6.67, 6.95], [4.59, 10.02, 0.89], [4.77, 2.78, 0.4], [8.74, 8.93, 3.71]], "N": [[2.14, 10.81, 0.95], [2.23, 9.07, 6.1], [5.78, 3.42, 9.89], [4.41, 10.78, 3.03], [7.99, 6.62, 2.68], [2.37, 10.72, 9.33], [9.25, 3.38, 2.18], [9.4, 4.57, 8.06], [0.17, 9.21, 11.18], [7.59, 10.73, 4.82], [10.34, 9.3, 6.13], [3.05, 8.17, 11.24], [3.99, 1.56, 8.13], [0.43, 11.01, 3.36], [7.32, 1.26, 1.75], [0.93, 2.02, 2.15], [3.82, 5.45, 8.12], [6.67, 6.93, 11.14], [9.7, 10.46, 1.61], [2.9, 6.41, 4.74], [8.41, 4.15, 5.05], [0.25, 4.01, 0.11], [9.61, 1.43, 4.16], [11.06, 0.84, 0.15], [1.31, 6.13, 1.63]], "O": [[5.02, 0.01, 5.86], [10.18, 6.38, 10.69], [2.51, 1.82, 10.87], [0.54, 0.0, 6.32], [0.15, 5.49, 6.35], [5.55, 8.87, 5.92], [11.02, 2.66, 6.55], [0.8, 3.78, 8.6], [6.7, 4.22, 1.13], [8.42, 2.79, 10.75], [4.53, 6.94, 1.97], [6.87, 10.01, 2.04], [11.34, 8.35, 3.53], [7.94, 2.05, 7.34], [9.64, 8.99, 9.42], [6.07, 2.02, 4.02], [3.17, 4.69, 0.13], [6.69, 4.63, 7.57], [8.23, 7.06, 5.41], [4.93, 0.38, 10.71], [2.2, 8.42, 2.59], [0.41, 7.5, 8.77], [7.74, 7.11, 8.28], [10.49, 5.79, 3.76], [1.49, 4.42, 3.6], [2.85, 1.99, 5.45], [8.0, 10.93, 10.88], [10.35, 0.24, 8.99], [5.01, 3.24, 6.14], [5.09, 8.18, 8.64], [6.75, 10.6, 7.9], [3.52, 3.02, 2.39]]}}, "density": {"method": "The volume that VASP's r²SCAN+rVV10 gave after the learned potential's quench.", "known_error": "It was 4% from the measured density (root mean square) in 45 oxide glasses and dense films.", "g_per_cm3": 6.48}, "thermal_conductivity": {"method": "Calculated by the harmonic theory of Allen and Feldman, in r²SCAN+rVV10 without spin, by our plane-wave PAW DFT code. That relaxed the cell's atoms again at its volume, to 0.003 eV/Å, and found its force constants by perturbation theory, at 500 eV and Γ. They were interpolated to 4×4×4 wavevectors, with the long-ranged forces of the Born charges. A mode's diffusivity sums its couplings to the others by the heat flux, and we gave that sum's delta function a Gaussian's standard deviation of 1 meV, which is four spacings of the lower half of the modes. The modes have Bose–Einstein statistics, and the structure is frozen at every temperature. Anharmonicity, the long free paths of sound waves, any electrons' heat and a film's interfaces are left out.", "known_error": "It usually reads low, and it failed its check on films. For about 55 bulk oxide glasses at room temperature, it gave a median 0.8 of the measured value, and 0.65 to 1.1 for eight in ten. About a quarter of those were measured as diffusivities, which we multiplied by our own heat capacities. For 19 oxide and nitride films the median was 0.8 too, but that range was 0.5 to 1.6, and it predicted the changes between one laboratory's films no better than assuming none. In–Zn and In–Ga–Zn oxides read 0.45 to 0.75, and no oxide of Hf or Zr could be checked. Other temperatures are nearly unchecked, and the cold values can be much lower still, as Si₃N₄'s was at 100 K.", "at_300_k_w_per_m_k": 0.695, "along_x_y_and_z_at_300_k_w_per_m_k": [0.648, 0.703, 0.734], "by_temperature_w_per_m_k": {"100 K": 0.364, "150 K": 0.491, "200 K": 0.583, "250 K": 0.649, "300 K": 0.695, "400 K": 0.752, "500 K": 0.783, "600 K": 0.802}}, "dielectric_response": {"method": "Perturbation theory in r²SCAN+rVV10 by our DFT code, on a shifted 2×2×2 mesh, with the ions' part from the harmonic modes at Γ. One soft mode can dominate that part in a cell.", "known_error": "These weren't themselves checked against measurements. In 356 oxide cells both constants were a median 2% above those of a method in VASP, whose static constant erred by about 25% against measured oxides. That one was 1.6 to 1.8 times too high for five of nine films with much La or Zr, and only 0.4 to 0.6 of the four highest measured constants, those of Nb₂O₅, SrTa₂O₆, LaLuO₃ and a bismuth borate.", "electronic_dielectric_constant": 5.09, "static_dielectric_constant": 22.2, "mean_born_charges_e": {"Al": 2.58, "Hf": 4.05, "La": 4.09, "N": -3.05, "O": -2.54}}, "run_times": ["r²SCAN+rVV10 relaxation, perturbation theory with a field and Allen–Feldman sums in our DFT code (100 atoms): 714 s on 16 vCPUs (AMD EPYC)."]}